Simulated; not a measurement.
{"formula": "In6MoO12", "space_group": "R-3", "property": "point defect", "of": {"defect": "Nb on Mo's site"}, "method": {"name": "r²SCAN supercell at one k-point, searched from several starting structures in PBEsol, relaxed in VASP, given its energies by single points in our DFT code, corrected for its size, and set against HSE06's band edges", "program": "VASP 6.6.1 for the supercells' structures, with our DFT code for their energies, our DFT code for the band edges and the permittivity, and pydefect 0.10.1 for the correction", "known_error": "Twenty-four acceptors' levels were 0.26 eV from measured ones on average, and mostly too deep; formation energies were 0.5 eV off for Schottky and Frenkel pairs, nearly all in halides, and a like calculation of neutral oxygen vacancies was 0.8 eV off. All those tests but the oxygen vacancies' had VASP's energies for the supercells, and not our DFT code's. The cells weren't relaxed again in our DFT code, which would usually change the energies only slightly."}, "notes": ["Charges from +3 to −1 were calculated, in a supercell of 76 atoms whose images lie 9.5 Å apart. There, at one mean-value k-point, away from Γ, VASP relaxed 15 defect structures with PBEsol, and then, with r²SCAN, the best at each charge that the defect held. A relaxation stops, often at its first step in the second functional, once it is predicted to gain under 4 meV more in the first or 8 meV in the second, and that gain is counted. One that runs out of steps may have up to 50 meV left. The size correction (after Kumagai and Oba) uses a static permittivity of 21 to 99 by axis.", "Where Nb has a partly filled d or f shell, its levels are less sure, since r²SCAN misplaces such a shell.", "This Nb has no valence electron left to give once the defect's charge is −1, so at +1 the further holes are on the host's atoms. Only the nearest neighbours are listed, so longer bonds may be left out. In such a compound of Mo, HSE06's gap may be too wide as well as too narrow, and the levels' depths err with it. The edges' error also passes into the formation energies of charged states, and of those with a shallow or localised carrier.", "The remaining notes are on the crystal's structure and ground state.", "The gap in r²SCAN is typically 20 to 30% too narrow, by our tests."], "caution": "Some of these results are doubtful; see the notes after them.", "values": {"host_band_gap_eV": 3.67, "stable_charges": [1, -1], "transition_levels": [{"charges": "+1/-1", "above_valence_band_eV": null, "below_conduction_band_eV": null}], "formation_energy_with_fermi_level_at_valence_band_top_eV": {"+1": null, "-1": 2.61}, "formation_energy_with_fermi_level_in_mid_gap_eV": 0.77, "growth_for_these_energies": {"favours_the_defect": "most", "chemical_potentials_from_elements_at_0_K_eV": {"Nb": -7.68, "Mo": -5.2}, "in_equilibrium_with": ["the phases into which the crystal would decompose, in its place", "O₂ gas at 1000 K and 1 bar", "solid In₂O₃ from the Materials Project", "solid In₂Mo₃O₁₂ from the Materials Project", "solid InNbO₄ from the Materials Project"]}}, "structure": {"cell": {"a": 9.508, "c": 8.951}, "sites": [["In", "18f", 0.0336, 0.2497, 0.6445], ["Mo", "3a", 0, 0, 0], ["O", "18f", 0.0172, 0.1768, 0.8814], ["O", "18f", 0.0195, 0.2187, 0.3946]], "relaxed_in": "r²SCAN", "starting_structure": "a calculated one from the Alexandria database"}, "ground_state": {"method": "r²SCAN", "program": "our DFT code", "energy_above_hull_meV_per_atom": 32, "magnetic_order": "none"}, "notes_on_the_results": {"notes": ["Aligned by the mean electrostatic potential, HSE06's valence-band top lies 0.74 eV below r²SCAN's, and its conduction-band bottom 0.20 eV above r²SCAN's, whose gap is 2.73 eV with the supercell's settings. Unless it is said below, a deep level stays put while those edges move, so its depth changes by that edge's shift.", "The formation energies and levels are from single points in our DFT code with r²SCAN, at the same k-point, on the structures that VASP relaxed: the perfect cell's and the defect's at charges of +1 and −1, and also as the trapped hole distorts it. The elements' energies are our DFT code's too, as the chemical potentials are. The structures, the spins, the orbitals that decide which states count and the relaxation that follows a capture are VASP's. So are r²SCAN's own gap and band edges above. Any other structure's energy is VASP's, plus the two codes' difference at the nearest of those charges.", "At a charge of −1, it has 6 O at 2.02 Å, where Mo had 6 O at 1.92 Å. At a charge of +1, it has 6 O at 1.87 to 2.21 Å, where Mo had 6 O at 1.92 Å, and lies 0.3 Å off the site, and one O atom has moved 1.2 Å off its site, and two O have formed a bond of 1.51 Å.", "These energies put the crystal 32 meV per atom above its competing phases of other formulas, so it is taken as level with them, which narrows the chemical potentials' range or fixes them.", "The following capture's numbers are only for information, and aren't settled, since one of its two states is never stable. At a charge of 0 the defect can capture an electron from the conduction-band bottom, which frees 2.87 eV. The atoms then move, by 3.2 amu^½ Å in mass-weighted distance, and give 1.13 eV to phonons, so the emission peaks at 1.74 eV. Of that relaxation, 0.36 eV is the correction for the cell's size, mostly for the ions' polarisation beyond it. The motion and its forces are only those within the cell. By the forces that set off that motion, the phonons' mean energy is 47 meV, and so the Huang–Rhys factor is 24. That makes the band 0.54 eV wide at half its height in the cold, and 0.64 eV at 300 K. The two states' parabolas cross 0.67 eV up, which is the classical barrier to capture without light. Any error in HSE06's gap passes into these energies. This capture is at the level (0/−1), 0.80 eV above the valence-band top and 2.87 eV below the conduction-band bottom. That isn't among the levels above, since the state at a charge of 0 misses being stable by 0.28 eV where it comes nearest. In that state the hole traps itself. 71% of its orbital is on one O, with 6% on another O nearby. The first O's bond to Nb, of 2.02 Å, lengthens by 0.17 Å, and its 2 bonds to In, of 2.17 to 2.27 Å, lengthen by 0.02 Å.", "A state at a charge of +2 isn't counted, since some of the charge is in a band.", "With the Fermi level at the valence-band top, the formation energy is 1.80 eV at a charge of 0. By these runs that charge is never stable.", "O₂ is taken as no richer than at 1000 K and 1 bar, and all else is at 0 K. With the Fermi level less than 1.06 eV below the conduction-band bottom its energy is below zero, so it would form until it had pushed the Fermi level back.", "With two or more holes, this defect may have a lower structure than the search found, since two O atoms can then bond, and not every pair was tried. So the values that this is likeliest to change aren't given, and the others are for the structures that were found."]}, "run_times": {"this_property": ["Our DFT code, r²SCAN single point (19 atoms, 54 k-points): 9 s on 4 vCPUs (Intel Xeon 6975P-C).", "Our DFT code, HSE06 single point with band energies (19 atoms, 54 k-points, bands at 3 k-points): 57 s on 16 vCPUs (AMD EPYC).", "Our DFT code, r²SCAN single point with band energies (19 atoms, 100 k-points, bands at 4 k-points): 5 s on 16 vCPUs (Intel Xeon).", "Our DFT code, r²SCAN DFPT Γ-point phonons, permittivity and Born charges with their ground state (19 atoms, 81 k-points, further k-points of its own for the field's response): 62 s on 16 vCPUs (AMD EPYC).", "Our DFT code, r²SCAN DFPT Γ-point phonons with their ground state (19 atoms, 275 k-points): 84 s on 16 vCPUs (AMD EPYC).", "pydefect, finite-size charge corrections, 22 runs: 2 to 3 s each on 4 vCPUs, summing to 53 s.", "Our DFT code, r²SCAN single point, 4 runs (76 atoms, 1 k-point): from 38 s (charged cell) to 81 s on 4 vCPUs (Intel Xeon), summing to 3.8 min.", "Our DFT code, r²SCAN single point with band energies (19 atoms, 100 k-points, bands at 14 k-points): 23 s on 4 vCPUs (Intel Xeon).", "Its runs, timed or not, include those on the perfect crystal, and any on an element, but not those behind its hull of competing phases."]}}